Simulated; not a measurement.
{"formula": "EuPd(IO3)4", "space_group": "P1", "property": "band gap", "method": {"name": "HSE06, without phonons or spin–orbit coupling", "program": "our DFT code", "known_error": "In our tests on three rock-salt chalcogenides of divalent europium, HSE06's gap was 1 to 1.5 eV narrower than the measured one, and we have no test on its other compounds."}, "notes": ["The least direct gap is taken within one spin.", "With divalent europium this gap depends on the code: VASP's is usually about 0.3 eV narrower than our DFT code's.", "HSE06 with spin–orbit coupling isn't set up here for magnets.", "Spin–orbit coupling, which is left out, may change this gap.", "Coordinates of k are in the reciprocal axes of the conventional cell.", "The remaining notes are on the crystal's structure and ground state.", "r²SCAN can make the volume of a compound of divalent Eu 5% too small.", "r²SCAN can choose the wrong magnetic order in a metal."], "caution": "The crystal's structure or ground state is in some doubt; see the notes after the results.", "values": {"band_gap_eV": 0.5, "gap_type": "indirect, but nearly direct", "valence_top_at": "Γ", "conduction_bottom_at": "zone-boundary point k = (0.5, 0, −0.5)", "least_direct_gap_eV": 0.52, "least_direct_gap_at": "zone-boundary point k = (0.5, 0, −0.5)", "band_gap_with_spin_orbit_eV": null}, "structure": {"cell": {"a": 5.617, "b": 7.164, "c": 8.226, "alpha": 105.65, "beta": 96.84, "gamma": 111.57}, "sites": [["Eu", "1a", -0.0004, 0.0001, 0.0129], ["Pd", "1a", 0.2123, 0.0087, 0.459], ["I", "1a", 0.3075, 0.6377, 0.1708], ["I", "1a", 0.3112, 0.7127, 0.6977], ["I", "1a", 0.612, 0.3511, 0.8415], ["I", "1a", 0.6967, 0.3099, 0.3253], ["O", "1a", 0.0269, 0.3766, 0.0769], ["O", "1a", 0.0886, 0.7758, 0.2221], ["O", "1a", 0.0908, 0.8122, 0.6006], ["O", "1a", 0.1811, 0.7307, 0.8916], ["O", "1a", 0.3, 0.2539, 0.6808], ["O", "1a", 0.3365, 0.1999, 0.3128], ["O", "1a", 0.4197, 0.6369, 0.3848], ["O", "1a", 0.4575, 0.2804, 0.0129], ["O", "1a", 0.6137, 0.9588, 0.7848], ["O", "1a", 0.6459, 0.6257, 0.9064], ["O", "1a", 0.7174, 0.0597, 0.2209], ["O", "1a", 0.8199, 0.3512, 0.5508]], "relaxed_in": "r²SCAN", "starting_structure": "a guess, made by putting other elements into another crystal's structure, and relaxing or resizing it with learned potentials"}, "ground_state": {"method": "r²SCAN", "program": "our DFT code", "energy_above_hull_meV_per_atom": 45, "band_gap_eV": 0.0, "magnetic_order": "ferromagnetic", "kind_of_order_is_decided_in_this_method": false}, "notes_on_the_results": {"notes": ["Both edges belong to the majority spin.", "The structure was relaxed as a metal's, since r²SCAN leaves it no gap.", "The remaining notes are on the crystal's structure and ground state.", "The magnetic order is undecided, since the lowest states are too close to rank with confidence.", "r²SCAN puts europium's filled 4f states too high, which often closes a gap, and then makes its magnetic order unreliable. In that functional the crystal's electrons nearly fill whole bands, so the real one may well be a semiconductor.", "The ground state leaves out spin–orbit coupling, which would change its few states at the Fermi level."]}, "run_times": {"this_property": ["Our DFT code, HSE06 single point with band energies, 3 runs (18 atoms, 60 k-points, spin-polarised): from 1.7 min to 2.3 min (both of those: bands at 9 k-points) on 32 vCPUs (Intel Xeon), summing to 5.8 min.", "Our DFT code, PBEsol+U single point, 2 runs (18 atoms, 12 k-points, spin-polarised): 8 to 9 s each on 4 vCPUs (AMD EPYC).", "Our DFT code, PBEsol+U search for the lowest filling of the orbitals (18 atoms, 12 k-points, spin-polarised, light settings): 8 s on 4 vCPUs (AMD EPYC).", "Together these used 3.1 vCPU-hours."]}}